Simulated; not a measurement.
{"formula": "CaThSi2O7", "space_group": "C2", "property": "refractive index and optical absorption", "method": {"name": "r²SCAN by independent particles, moved to HSE06's gap, without excitons, local fields, phonons or spin–orbit coupling", "program": "dft", "known_error": "In our tests on 54 crystals with direct gaps over 1.2 eV, it missed the refractive index measured below the gap by 3% on average, while Abbe numbers were about a quarter too high, and absorption near the edge was often only half the measured."}, "notes": ["The onsets share the error of HSE06's gap. In our tests on 19 crystals other than halides to which it gave over 6 eV, HSE06 missed the measured gap, mostly an edge of absorption, by 0.65 eV on average, and was usually too narrow.", "The remaining notes are on the crystal's structure and ground state.", "The gap in r²SCAN is typically 20 to 30% too narrow, by our tests."], "structure": {"cell": {"a": 7.049, "b": 9.202, "c": 4.781, "beta": 101.44}, "sites": [["Ca", "2a", 0, 0, 0], ["Th", "2a", 0, 0.6111, 0], ["Si", "4c", 0.2144, 0.3033, 0.4159], ["O", "2b", 0, 0.3031, 0.5], ["O", "4c", 0.1279, 0.8023, 0.2861], ["O", "4c", 0.2297, 0.4491, 0.228], ["O", "4c", 0.24, 0.1581, 0.2308]], "relaxed_in": "r²SCAN", "starting_structure": "a calculated one from the Alexandria database"}, "values": {"refractive_index_at_long_wavelengths": 1.71, "electronic_permittivity": 2.93, "refractive_index_at_589_nm": 1.73, "refractive_index_at_589_nm_by_polarisation": {"at 8° from c": 1.7, "along b": 1.74, "nearly perpendicular to the bc plane": 1.74}, "birefringence_at_long_wavelengths": 0.037, "birefringence_at_589_nm": 0.039, "abbe_number": 61, "onset_of_direct_absorption_at_1_per_μm_eV": 6.91, "onset_above_band_gap_eV": 0.56, "onset_of_direct_absorption_at_10_per_μm_eV": 7.42, "direct_absorption_at_589_nm_per_μm": 0, "efficiency_of_an_ideal_solar_cell_0.5_μm_thick_by_direct_absorption_percent": 0.0}, "ground_state": {"method": "r²SCAN", "program": "dft", "energy_above_hull_meV_per_atom": 46, "magnetic_order": "none"}, "notes_on_the_results": {"notes": ["Every transition is moved up by 1.12 eV, which makes the least direct gap 6.39 eV, as in HSE06. The band gap in HSE06 is 6.35 eV, and without phonons nothing is absorbed between the two.", "The transition across r²SCAN's least direct gap, at Γ, is weak: its Kane energy 2|p|²/m is 0.19 eV, as a mean over polarisations. The first transition at that point whose mean Kane energy is 1 eV or more lies 0.95 eV higher.", "Direct absorption that is under 1 per μm, but can still matter in a thick piece, begins at the least direct gap of 6.39 eV.", "Some polarisation reaches 1 per μm at 6.83 eV, and at 7.05 eV all of them do, a spread of 0.22 eV. The first polarisation lies along b and the last at 32° from c, 90° apart.", "Up to 13 eV, the mean ε₂, smoothed by 0.1 eV, has a peak of 3.6 at 11.2 eV."]}, "run_times": {"this_property": ["HSE06 single point with band energies (11 atoms, 36 k-points, bands at 5 k-points): 12 s on 16 vCPUs (Intel Xeon).", "r²SCAN single point with independent-particle optics (11 atoms, 120 k-points, 60-point k-mesh for the optics, 87 bands, k·p interpolation between the k-points): 58 s on 4 vCPUs (Intel Xeon).", "r²SCAN single point with independent-particle optics (11 atoms, 120 k-points, 1 k-point for the optics, 39 empty bands): 27 s on 4 vCPUs (Intel Xeon).", "Together these used 8.9 vCPU-minutes."]}}